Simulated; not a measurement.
{"material": "amorphous Zr₀.₆Tm₀.₄O₁.₅₄N₀.₁₇ on Si", "family": "amorphous insulators on silicon, germanium and other cubic channels", "design": {"channel": "Si", "host": "Zr", "guest": "Tm", "share": 0.4, "nitrogen": 0.1}, "what": "one periodic stack of amorphous Zr₀.₆Tm₀.₄O₁.₅₄N₀.₁₇ and Si(001), with two interfaces", "formula": "Tm16Zr24N8O76Si88", "method": "A stack is periodic, with two abrupt interfaces on Si(001), and has no native oxide, interlayer, hydrogen or fixed charge. The insulator has just enough extra anions to take the electrons of the faces' cut bonds. The insulator was melted and quenched between the faces by the learned potential PET-MAD, with every mass set to 25 u, under restraints that keep the channel whole, its back bonds free of anions, the anions apart and the film unpolarised. Then r²SCAN relaxed it for up to about eight steps at one k-point, with the channel's inner planes held, and lined up the two sides by the potentials at their atoms. The insulator's edges are medians over 6 cells of the glass alone, which PET-MAD quenched and r²SCAN relaxed. They are from PBE0 with 1/ε∞ of exact exchange, in one snapshot of PET-MAD's zero-point and 300 K vibrations. The channel's edges are HSE06's at r²SCAN's lattice, with the valence edge raised as spin–orbit coupling raises r²SCAN's. The code is our DFT code, but for the channel's lattice and spin–orbit shift and the glass's ε∞, which are VASP's.", "check_against_measurements": {"summary": "This method failed its check, against internal photoemission from one group on 12 channels and photoemission from seven groups on silicon. Between channels, a change in the insulator's conduction edge over the channel's valence edge was 0.68 eV off (root mean square), where 0.5 was allowed and predicting no change gives 0.70. A change of insulator was 0.69 eV off for electrons, against 0.64, and 0.87 for holes, against 0.92. Without silica, both were about twice as far off as predicting no change. Against internal photoemission, the conduction edges of insulators other than silica lay 0.5 eV too low on silicon, on average, and 0.5 eV too high on germanium. Barriers for holes were 0.7 eV too high on average, and Al₂O₃'s and HfO₂'s on silicon 0.9 to 2.3 eV too high. Nine of the alloy channels weren't compared, SiGe among them. The channel's gap, which the barrier for electrons subtracts, is unchecked, as are the density, the permittivity and the bonds.", "properties": {}}, "known_limit": "Where our DFT code holds a lanthanide's 4f shell in the core, it uses pslibrary's PAW files with an added f projector. That projector was set by agreement with VASP, so a repeat in VASP isn't wholly independent.", "caveats": ["The potential feels no long-range field, and it sets where the ions near the interface end up, and so the interface's dipole. Melting eight pairs again in r²SCAN moved their mean barriers by up to 0.7 eV, and the standard errors leave that out.", "A stack has a gap if r²SCAN gives it over 0.3 eV at its one k-point. The others are averaged in, and the mean is unsound if they are the majority.", "The learned potential treated Tm as Lu. DFT has Tm with its 4f shell in the core, so the edges leave out any 4f levels.", "By our own rule, a cell is partly crystallised if its cations' strongest Bragg peak is over half a perfect crystal's. Glassy ones have 0.15 to 0.4 of it, and some lie between.", "The hybrid's gaps of these glasses can miss those of real films by about 2 eV either way. Silica's is 9.9 eV against a measured 8.9 (Afanas'ev and Stesmans, 2000)."], "why_null": "On silicon, melts by this potential put the conduction edges of Al₂O₃, AlN and ZrO₂ 0.9 to 1.7 eV below those from internal photoemission, so such melts' barriers are left null where the cations are mostly Al or mostly Zr.", "against_photoemission": "This very pair wasn't compared. In the check's ZrO₂ on Si, the insulator's conduction edge over the channel's valence edge is 0.57 eV below the median of 3 series of measurements (whose values span 1.0 eV), and the barrier for holes is 0.30 eV above the median of 3 series of measurements (whose values span 0.6 eV). Nitrogen moves the valence edge, and this design may miss by another amount.", "this_stack": {"electron_barrier_ev": null, "hole_barrier_ev": null, "r2scan_gap_at_one_k_point_ev": 1.095}, "mean_of_all_stacks": {"electron_barrier_ev": null, "hole_barrier_ev": null, "percent_with_a_gap": 100.0}, "partly_crystallised": false, "strongest_bragg_peak_of_the_cations": 0.316, "mean_atom_of_the_channel_faces": {"bonds_to_insulator_anions": 2.0, "bonds_to_insulator_cations": 0.062, "bonds_along_the_face": 0.0, "share_with_under_four_bonds": 0.0}, "largest_force_left_ev_angstrom": 0.033, "quench_ps": 13.8, "structure_from_learned_potential": {"lattice_angstrom": [[10.88, 0.0, 0.0], [0.0, 10.88, 0.0], [0.0, 0.0, 29.997]], "sites_fractional": [["Si", 0.0193, 0.0267, 0.4521], ["Si", 0.2218, 0.2387, 0.4535], ["Si", 0.9659, 0.4797, 0.4512], ["Si", 0.2724, 0.7745, 0.459], ["Si", 0.4799, 0.9823, 0.4574], ["Si", 0.7544, 0.2699, 0.4552], ["Si", 0.5139, 0.5204, 0.4606], ["Si", 0.7188, 0.7256, 0.4511], ["Si", 0.114, 0.3744, 0.4074], ["Si", 0.3719, 0.1269, 0.4115], ["Si", 0.1263, 0.8752, 0.411], ["Si", 0.3716, 0.6258, 0.4132], ["Si", 0.6114, 0.3755, 0.4099], ["Si", 0.8685, 0.1273, 0.4099], ["Si", 0.614, 0.8727, 0.4083], ["Si", 0.8693, 0.6283, 0.4066], ["Si", 0.9944, 0.2475, 0.3621], ["Si", 0.25, 0.0004, 0.3642], ["Si", 0.0016, 0.7514, 0.3639], ["Si", 0.2483, 0.5005, 0.3652], ["Si", 0.4958, 0.247, 0.3639], ["Si", 0.7458, 0.9976, 0.3645], ["Si", 0.4944, 0.7454, 0.3631], ["Si", 0.7446, 0.497, 0.3632], ["Si", 0.125, 0.125, 0.3174], ["Si", 0.375, 0.375, 0.3174], ["Si", 0.125, 0.625, 0.3174], ["Si", 0.375, 0.875, 0.3174], ["Si", 0.625, 0.125, 0.3174], ["Si", 0.875, 0.375, 0.3174], ["Si", 0.625, 0.625, 0.3174], ["Si", 0.875, 0.875, 0.3174], ["Si", 0.0, 0.0, 0.272], ["Si", 0.25, 0.25, 0.272], ["Si", 0.0, 0.5, 0.272], ["Si", 0.25, 0.75, 0.272], ["Si", 0.5, 0.0, 0.272], ["Si", 0.75, 0.25, 0.272], ["Si", 0.5, 0.5, 0.272], ["Si", 0.75, 0.75, 0.272], ["Si", 0.125, 0.375, 0.2267], ["Si", 0.375, 0.125, 0.2267], ["Si", 0.125, 0.875, 0.2267], ["Si", 0.375, 0.625, 0.2267], ["Si", 0.625, 0.375, 0.2267], ["Si", 0.875, 0.125, 0.2267], ["Si", 0.625, 0.875, 0.2267], ["Si", 0.875, 0.625, 0.2267], ["Si", 0.0, 0.25, 0.1813], ["Si", 0.25, 0.0, 0.1813], ["Si", 0.0, 0.75, 0.1813], ["Si", 0.25, 0.5, 0.1813], ["Si", 0.5, 0.25, 0.1813], ["Si", 0.75, 0.0, 0.1813], ["Si", 0.5, 0.75, 0.1813], ["Si", 0.75, 0.5, 0.1813], ["Si", 0.125, 0.125, 0.136], ["Si", 0.375, 0.375, 0.136], ["Si", 0.125, 0.625, 0.136], ["Si", 0.375, 0.875, 0.136], ["Si", 0.625, 0.125, 0.136], ["Si", 0.875, 0.375, 0.136], ["Si", 0.625, 0.625, 0.136], ["Si", 0.875, 0.875, 0.136], ["Si", 0.9965, 0.0037, 0.0887], ["Si", 0.2489, 0.2509, 0.0891], ["Si", 0.9981, 0.5022, 0.0912], ["Si", 0.2498, 0.7514, 0.0933], ["Si", 0.5004, 0.0027, 0.0886], ["Si", 0.7504, 0.2484, 0.0892], ["Si", 0.5023, 0.499, 0.0901], ["Si", 0.75, 0.7522, 0.0881], ["Si", 0.1153, 0.3728, 0.0454], ["Si", 0.3822, 0.1383, 0.0422], ["Si", 0.1346, 0.8817, 0.0479], ["Si", 0.3678, 0.6228, 0.0486], ["Si", 0.6333, 0.3816, 0.0435], ["Si", 0.8659, 0.1193, 0.0398], ["Si", 0.6252, 0.8769, 0.0409], ["Si", 0.8836, 0.6311, 0.0437], ["Si", 0.9724, 0.2692, 0.9982], ["Si", 0.2764, 0.9873, 0.0018], ["Si", 0.0348, 0.7424, 0.0018], ["Si", 0.2247, 0.5162, 0.0033], ["Si", 0.5252, 0.2505, 0.9947], ["Si", 0.7179, 0.0219, 0.9894], ["Si", 0.4735, 0.7611, 0.003], ["Si", 0.7778, 0.4894, 0.9979], ["Tm", 0.4086, 0.5488, 0.9166], ["Tm", 0.8692, 0.2463, 0.7248], ["O", 0.1047, 0.4589, 0.7987], ["O", 0.4263, 0.6555, 0.6634], ["O", 0.38, 0.8785, 0.9863], ["O", 0.5293, 0.167, 0.7279], ["O", 0.9936, 0.7241, 0.6509], ["O", 0.263, 0.5113, 0.5838], ["O", 0.0371, 0.0107, 0.8705], ["O", 0.7007, 0.2572, 0.5075], ["Zr", 0.945, 0.0651, 0.8095], ["Zr", 0.396, 0.864, 0.9107], ["O", 0.8194, 0.9354, 0.8428], ["O", 0.5566, 0.5637, 0.8691], ["O", 0.5712, 0.9974, 0.8033], ["O", 0.6358, 0.6821, 0.6195], ["O", 0.9701, 0.9933, 0.5891], ["O", 0.1295, 0.6277, 0.9857], ["N", 0.9596, 0.9883, 0.503], ["Zr", 0.8875, 0.3405, 0.6112], ["O", 0.2046, 0.729, 0.6036], ["Tm", 0.9429, 0.8232, 0.7109], ["O", 0.4729, 0.0427, 0.9032], ["O", 0.3343, 0.4623, 0.765], ["O", 0.7784, 0.6106, 0.6851], ["O", 0.9911, 0.5103, 0.6175], ["Zr", 0.6371, 0.9855, 0.8742], ["O", 0.5448, 0.8914, 0.7066], ["O", 0.5634, 0.3331, 0.8156], ["Zr", 0.9119, 0.9123, 0.9093], ["Zr", 0.9048, 0.7715, 0.8134], ["O", 0.7694, 0.8024, 0.4938], ["N", 0.4914, 0.4598, 0.5156], ["O", 0.802, 0.4133, 0.8736], ["O", 0.1319, 0.2834, 0.8705], ["O", 0.0856, 0.7232, 0.8378], ["Tm", 0.6061, 0.8822, 0.6364], ["O", 0.771, 0.4864, 0.5872], ["N", 0.1778, 0.4627, 0.696], ["O", 0.5448, 0.8258, 0.8779], ["Zr", 0.2356, 0.3428, 0.8182], ["O", 0.7659, 0.6379, 0.8117], ["O", 0.7321, 0.3672, 0.6823], ["O", 0.4851, 0.3897, 0.671], ["O", 0.8482, 0.3895, 0.4683], ["Zr", 0.8381, 0.6488, 0.6203], ["O", 0.3772, 0.8777, 0.4719], ["O", 0.9095, 0.2149, 0.8503], ["Tm", 0.3936, 0.6959, 0.5928], ["O", 0.0225, 0.165, 0.7583], ["O", 0.2964, 0.7153, 0.7761], ["O", 0.6601, 0.1716, 0.8698], ["Zr", 0.3194, 0.3484, 0.7059], ["O", 0.8201, 0.3895, 0.7715], ["O", 0.5955, 0.5639, 0.7413], ["O", 0.2784, 0.9297, 0.8606], ["O", 0.0204, 0.2207, 0.9493], ["Zr", 0.9706, 0.3387, 0.8982], ["Tm", 0.7367, 0.5948, 0.8877], ["Tm", 0.6091, 0.1337, 0.5563], ["O", 0.7232, 0.9772, 0.5811], ["O", 0.3583, 0.4301, 0.8568], ["Tm", 0.7002, 0.4622, 0.5214], ["O", 0.7225, 0.5585, 0.9557], ["O", 0.2909, 0.966, 0.7582], ["O", 0.2843, 0.1927, 0.6674], ["Zr", 0.5881, 0.5539, 0.6746], ["O", 0.9473, 0.2231, 0.6583], ["O", 0.3337, 0.1793, 0.8422], ["Zr", 0.852, 0.0519, 0.6374], ["O", 0.5415, 0.0382, 0.5016], ["O", 0.9316, 0.73, 0.5662], ["O", 0.9797, 0.261, 0.5631], ["O", 0.4885, 0.3155, 0.9478], ["O", 0.2648, 0.9505, 0.667], ["O", 0.1734, 0.7141, 0.7018], ["Zr", 0.7446, 0.2887, 0.8269], ["Tm", 0.1629, 0.0796, 0.7166], ["O", 0.4883, 0.706, 0.953], ["Zr", 0.667, 0.9876, 0.7465], ["Tm", 0.3538, 0.812, 0.7106], ["Zr", 0.0669, 0.1106, 0.5409], ["O", 0.6204, 0.1364, 0.9847], ["N", 0.7532, 0.9722, 0.9368], ["Tm", 0.1983, 0.1025, 0.8912], ["O", 0.4298, 0.8827, 0.6024], ["N", 0.0163, 0.8083, 0.951], ["Tm", 0.4938, 0.5109, 0.8065], ["O", 0.235, 0.0231, 0.952], ["N", 0.1235, 0.1314, 0.474], ["Zr", 0.092, 0.6754, 0.9057], ["O", 0.2299, 0.7174, 0.5068], ["O", 0.2594, 0.3128, 0.4997], ["N", 0.641, 0.6063, 0.4739], ["O", 0.0279, 0.5104, 0.9055], ["Zr", 0.172, 0.5744, 0.7544], ["O", 0.0169, 0.5262, 0.4984], ["O", 0.7825, 0.1351, 0.78], ["Zr", 0.3545, 0.0678, 0.6206], ["Zr", 0.1986, 0.8514, 0.8078], ["Zr", 0.6059, 0.2313, 0.6718], ["Tm", 0.1129, 0.8935, 0.6244], ["Zr", 0.8518, 0.8872, 0.5417], ["O", 0.9588, 0.6538, 0.7552], ["Zr", 0.3568, 0.3751, 0.5488], ["O", 0.2795, 0.7015, 0.9032], ["O", 0.7461, 0.1033, 0.6943], ["O", 0.542, 0.0843, 0.6326], ["Zr", 0.1399, 0.5937, 0.6491], ["O", 0.7902, 0.8546, 0.7564], ["O", 0.8866, 0.7367, 0.8824], ["Tm", 0.1048, 0.624, 0.5455], ["O", 0.2701, 0.2313, 0.7571], ["O", 0.8756, 0.3792, 0.9791], ["N", 0.0318, 0.9064, 0.7801], ["O", 0.2831, 0.4617, 0.9591], ["Tm", 0.4144, 0.1054, 0.7826], ["O", 0.2055, 0.0398, 0.5807], ["O", 0.4231, 0.2193, 0.5764], ["O", 0.8011, 0.8752, 0.6564], ["Tm", 0.4848, 0.2488, 0.8818], ["O", 0.0132, 0.9875, 0.6785], ["O", 0.7424, 0.2119, 0.6095], ["Zr", 0.791, 0.5595, 0.7526]]}, "structure_after_r2scan": {"lattice_angstrom": [[10.88, 0.0, 0.0], [0.0, 10.88, 0.0], [0.0, 0.0, 29.997]], "sites_fractional": [["Si", 0.0226, 0.0235, 0.4513], ["Si", 0.2249, 0.236, 0.4532], ["Si", 0.9695, 0.4779, 0.45], ["Si", 0.274, 0.7736, 0.457], ["Si", 0.4819, 0.9793, 0.4566], ["Si", 0.7584, 0.2668, 0.4535], ["Si", 0.5192, 0.5191, 0.4606], ["Si", 0.7222, 0.7246, 0.4503], ["Si", 0.1178, 0.3729, 0.4075], ["Si", 0.375, 0.1263, 0.4118], ["Si", 0.1277, 0.8737, 0.41], ["Si", 0.3745, 0.6241, 0.4131], ["Si", 0.6143, 0.3743, 0.4096], ["Si", 0.8709, 0.1231, 0.4094], ["Si", 0.6157, 0.871, 0.4082], ["Si", 0.8724, 0.6279, 0.4066], ["Si", 0.9954, 0.2473, 0.362], ["Si", 0.2513, 0.0011, 0.3639], ["Si", 0.0022, 0.7509, 0.3631], ["Si", 0.2493, 0.5005, 0.3647], ["Si", 0.4968, 0.247, 0.3634], ["Si", 0.7457, 0.9965, 0.3639], ["Si", 0.4953, 0.7454, 0.3628], ["Si", 0.7463, 0.4974, 0.363], ["Si", 0.125, 0.125, 0.3174], ["Si", 0.375, 0.375, 0.3174], ["Si", 0.125, 0.625, 0.3174], ["Si", 0.375, 0.875, 0.3174], ["Si", 0.625, 0.125, 0.3174], ["Si", 0.875, 0.375, 0.3174], ["Si", 0.625, 0.625, 0.3174], ["Si", 0.875, 0.875, 0.3174], ["Si", 0.0, 0.0, 0.272], ["Si", 0.25, 0.25, 0.272], ["Si", 0.0, 0.5, 0.272], ["Si", 0.25, 0.75, 0.272], ["Si", 0.5, 0.0, 0.272], ["Si", 0.75, 0.25, 0.272], ["Si", 0.5, 0.5, 0.272], ["Si", 0.75, 0.75, 0.272], ["Si", 0.125, 0.375, 0.2267], ["Si", 0.375, 0.125, 0.2267], ["Si", 0.125, 0.875, 0.2267], ["Si", 0.375, 0.625, 0.2267], ["Si", 0.625, 0.375, 0.2267], ["Si", 0.875, 0.125, 0.2267], ["Si", 0.625, 0.875, 0.2267], ["Si", 0.875, 0.625, 0.2267], ["Si", 0.0, 0.25, 0.1813], ["Si", 0.25, 0.0, 0.1813], ["Si", 0.0, 0.75, 0.1813], ["Si", 0.25, 0.5, 0.1813], ["Si", 0.5, 0.25, 0.1813], ["Si", 0.75, 0.0, 0.1813], ["Si", 0.5, 0.75, 0.1813], ["Si", 0.75, 0.5, 0.1813], ["Si", 0.125, 0.125, 0.136], ["Si", 0.375, 0.375, 0.136], ["Si", 0.125, 0.625, 0.136], ["Si", 0.375, 0.875, 0.136], ["Si", 0.625, 0.125, 0.136], ["Si", 0.875, 0.375, 0.136], ["Si", 0.625, 0.625, 0.136], ["Si", 0.875, 0.875, 0.136], ["Si", 0.9985, 0.0018, 0.089], ["Si", 0.2512, 0.2491, 0.0892], ["Si", 0.9996, 0.5011, 0.0909], ["Si", 0.2518, 0.7494, 0.0932], ["Si", 0.5019, 0.0016, 0.0887], ["Si", 0.7519, 0.2466, 0.0894], ["Si", 0.5037, 0.4973, 0.0905], ["Si", 0.7523, 0.751, 0.0883], ["Si", 0.1186, 0.3708, 0.0453], ["Si", 0.3854, 0.1372, 0.0416], ["Si", 0.137, 0.8805, 0.0478], ["Si", 0.3701, 0.6192, 0.0483], ["Si", 0.6353, 0.3802, 0.0441], ["Si", 0.8686, 0.1175, 0.0399], ["Si", 0.6283, 0.8764, 0.0411], ["Si", 0.8849, 0.6305, 0.043], ["Si", 0.9749, 0.2674, 0.9988], ["Si", 0.2814, 0.9839, 0.0023], ["Si", 0.0394, 0.7401, 0.002], ["Si", 0.2275, 0.5127, 0.0027], ["Si", 0.531, 0.2491, 0.995], ["Si", 0.7211, 0.0205, 0.9893], ["Si", 0.4781, 0.7587, 0.0044], ["Si", 0.78, 0.4859, 0.9987], ["Tm", 0.4263, 0.539, 0.9196], ["Tm", 0.8824, 0.2391, 0.7247], ["O", 0.1182, 0.4538, 0.7989], ["O", 0.4412, 0.6488, 0.6635], ["O", 0.3842, 0.8745, 0.9868], ["O", 0.5436, 0.1605, 0.7273], ["O", 0.0052, 0.7168, 0.6495], ["O", 0.2735, 0.504, 0.5836], ["O", 0.0474, 0.0072, 0.8706], ["O", 0.7072, 0.2516, 0.5061], ["Zr", 0.9567, 0.0577, 0.8095], ["Zr", 0.4048, 0.8557, 0.9116], ["O", 0.8313, 0.9286, 0.8435], ["O", 0.572, 0.5538, 0.8702], ["O", 0.5854, 0.9897, 0.8027], ["O", 0.6506, 0.674, 0.6187], ["O", 0.9831, 0.9841, 0.5888], ["O", 0.1318, 0.624, 0.9852], ["N", 0.9691, 0.9835, 0.5031], ["Zr", 0.8983, 0.3314, 0.6113], ["O", 0.2178, 0.7205, 0.6031], ["Tm", 0.9566, 0.8148, 0.7105], ["O", 0.4836, 0.0373, 0.903], ["O", 0.3473, 0.4557, 0.7651], ["O", 0.7921, 0.6044, 0.685], ["O", 0.0016, 0.5007, 0.6181], ["Zr", 0.6466, 0.9767, 0.8743], ["O", 0.558, 0.8834, 0.7064], ["O", 0.5733, 0.3229, 0.8149], ["Zr", 0.9215, 0.9098, 0.91], ["Zr", 0.9203, 0.7639, 0.814], ["O", 0.7746, 0.8035, 0.4926], ["N", 0.4974, 0.4569, 0.5152], ["O", 0.8097, 0.4017, 0.8733], ["O", 0.1439, 0.2792, 0.8706], ["O", 0.1005, 0.7156, 0.8381], ["Tm", 0.6197, 0.8744, 0.6362], ["O", 0.7826, 0.4765, 0.586], ["N", 0.1901, 0.4568, 0.6963], ["O", 0.5524, 0.8188, 0.8776], ["Zr", 0.249, 0.3384, 0.8188], ["O", 0.7811, 0.6313, 0.8119], ["O", 0.7473, 0.3597, 0.6802], ["O", 0.4988, 0.383, 0.6706], ["O", 0.8519, 0.3865, 0.4666], ["Zr", 0.8507, 0.6362, 0.6193], ["O", 0.3767, 0.8773, 0.4714], ["O", 0.9237, 0.2107, 0.8482], ["Tm", 0.4083, 0.6861, 0.5925], ["O", 0.0351, 0.1555, 0.7583], ["O", 0.3089, 0.7088, 0.7753], ["O", 0.6729, 0.1634, 0.8697], ["Zr", 0.3329, 0.3426, 0.706], ["O", 0.8306, 0.3828, 0.7711], ["O", 0.6104, 0.5554, 0.7416], ["O", 0.2893, 0.9246, 0.861], ["O", 0.0231, 0.2181, 0.9497], ["Zr", 0.9805, 0.3328, 0.8976], ["Tm", 0.7538, 0.5852, 0.888], ["Tm", 0.6204, 0.1257, 0.5551], ["O", 0.7342, 0.9678, 0.5811], ["O", 0.3717, 0.425, 0.8576], ["Tm", 0.7098, 0.4579, 0.5198], ["O", 0.7221, 0.549, 0.9554], ["O", 0.3057, 0.9602, 0.7585], ["O", 0.2977, 0.1864, 0.6677], ["Zr", 0.6022, 0.5468, 0.6751], ["O", 0.9614, 0.2141, 0.6585], ["O", 0.3472, 0.1753, 0.8423], ["Zr", 0.8676, 0.0445, 0.6375], ["O", 0.5462, 0.0312, 0.5012], ["O", 0.9383, 0.7204, 0.5653], ["O", 0.9923, 0.2529, 0.5636], ["O", 0.4943, 0.3189, 0.9481], ["O", 0.279, 0.9439, 0.6672], ["O", 0.1858, 0.7084, 0.7004], ["Zr", 0.7556, 0.2789, 0.826], ["Tm", 0.1777, 0.073, 0.7168], ["O", 0.4972, 0.705, 0.954], ["Zr", 0.6806, 0.9785, 0.7457], ["Tm", 0.3667, 0.8051, 0.7106], ["Zr", 0.0796, 0.104, 0.5402], ["O", 0.6261, 0.1369, 0.9817], ["N", 0.7604, 0.9669, 0.937], ["Tm", 0.2103, 0.0968, 0.8909], ["O", 0.4412, 0.8738, 0.6028], ["N", 0.0272, 0.8045, 0.9504], ["Tm", 0.5071, 0.504, 0.8074], ["O", 0.2417, 0.0184, 0.952], ["N", 0.1267, 0.1278, 0.4727], ["Zr", 0.1034, 0.6685, 0.9071], ["O", 0.2267, 0.7153, 0.5041], ["O", 0.2649, 0.3051, 0.5006], ["N", 0.645, 0.6065, 0.4742], ["O", 0.027, 0.5074, 0.9049], ["Zr", 0.1841, 0.5688, 0.7543], ["O", 0.0181, 0.5218, 0.4981], ["O", 0.7948, 0.1274, 0.7795], ["Zr", 0.3677, 0.0609, 0.6206], ["Zr", 0.2127, 0.8444, 0.8081], ["Zr", 0.6197, 0.2237, 0.6709], ["Tm", 0.1281, 0.886, 0.6239], ["Zr", 0.8617, 0.8794, 0.5408], ["O", 0.9746, 0.6454, 0.755], ["Zr", 0.367, 0.3671, 0.5485], ["O", 0.2923, 0.6937, 0.9032], ["O", 0.7596, 0.0978, 0.6943], ["O", 0.5544, 0.0755, 0.6328], ["Zr", 0.1514, 0.5866, 0.6485], ["O", 0.8047, 0.8478, 0.7569], ["O", 0.9007, 0.7321, 0.8825], ["Tm", 0.1133, 0.6152, 0.5449], ["O", 0.2823, 0.2255, 0.7571], ["O", 0.8783, 0.3767, 0.9802], ["N", 0.0464, 0.8984, 0.7801], ["O", 0.2825, 0.4603, 0.9573], ["Tm", 0.4298, 0.1011, 0.7827], ["O", 0.219, 0.0349, 0.5806], ["O", 0.4391, 0.213, 0.5763], ["O", 0.8123, 0.8737, 0.6587], ["Tm", 0.499, 0.242, 0.8827], ["O", 0.0284, 0.9792, 0.6781], ["O", 0.7549, 0.2023, 0.6092], ["Zr", 0.8054, 0.5538, 0.7527]]}, "definitions": "The barrier for holes is the channel's valence edge less the insulator's, and that for electrons is the insulator's conduction edge less the channel's. By our own rule, the glass's valence edge passes over one filled level for every 20 anions, which in oxides usually puts it 0.2 to 0.7 eV under the highest, and with nitrogen can put it further. Its conduction edge passes over up to as many empty levels that are spread over fewer than ten atoms.", "run_times": ["r²SCAN and HSE06 on the channel's crystal in our DFT code (8 atoms): 26 s on 16 vCPUs (Intel Xeon).", "melt, quench and vibrations of the glass with PET-MAD, 6 runs (95 atoms): 1,301 to 2,140 s each on 4 vCPUs (AMD EPYC, Intel Xeon).", "r²SCAN relaxation of the glass in our DFT code, 6 runs (95 atoms): 173 to 397 s each on 16 vCPUs (AMD EPYC, Intel Xeon).", "levels of the glass in our DFT code, once with HSE06 and twice with dielectric-dependent PBE0, 6 runs (95 atoms): 188 to 353 s each on 16 vCPUs (AMD EPYC, Intel Xeon).", "melt and quench of the insulator on the channel with PET-MAD, 10 runs (212 atoms): 607 to 1,398 s each on 16 vCPUs (AMD EPYC, Intel Xeon).", "r²SCAN relaxation of the stack in our DFT code, 10 runs (212 atoms): 144 to 315 s each on 16 vCPUs (AMD EPYC, Intel Xeon)."]}